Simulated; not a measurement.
{"property": "capture of carriers at a defect's level", "host": "β-Ga₂O₃", "formula": "Ga2O3", "space_group": "C2/m", "defect": "C on a site of O next to Ge on a site of Ga", "symbol": "C_O–Ge_Ga", "level": "(0/-1)", "lies_on": "site 1 of Ga's 2 kinds (4 O at a mean 1.84 Å in the crystal) and site 3 of O's 3 kinds (3 Ga at a mean 1.87 Å in the crystal)", "method": "Every value is calculated by DFT, and not measured, in our plane-wave PAW DFT code. Each is under its method's name: the screened hybrid HSE06; DD-r²SCAN, which is r²SCAN with a share of 1/ε∞ = 0.265 of unscreened exact exchange; the middle-range hybrid HISS; or plain r²SCAN, whose gap is too narrow. The cell has 170 sites, on r²SCAN's lattice, with one mean-value k-point and smooth cutoffs centred on 510 eV (HSE06 and HISS) and 540 eV (DD-r²SCAN and r²SCAN). Each charge's start came from a search of many sites, shapes and spins in r²SCAN and HSE06, on an earlier build. HSE06 relaxed those starts. To find two states that a downhill path joins, one charge's structure is then given the other charge and relaxed. Each method relaxed both states at those spins, and followed each along the line through the minima, with closed shells kept unpolarised. Lower electronic states were searched for at both minima's structures, and not at the other points. The points take a looser SCF tolerance than the default, which moved a test's energy by under 0.2 meV. Where the carrier leaves its orbital on the defect, the difference of the two curves is extended as a straight line. Levels have Kumagai and Oba's correction (Phys. Rev. B 89, 195205), and count from that method's own band edges. The ions beyond the cell are added, as a second vibration that a point charge displaces, to the relaxation energies, Huang–Rhys factors, light, barriers and cross-sections. Cross-sections follow Alkauskas, Yan and Van de Walle (Phys. Rev. B 90, 075202), on each method's anharmonic curves. All take HSE06's electron–phonon coupling with the bands within 26 meV of the edge, uncorrected for the cell's charge, and a point charge's Sommerfeld factor at HSE06's harmonic mean mass. That analysis is by our own code. There is no spin–orbit coupling, dispersion term, vibrational entropy or narrowing of the gap by vibrations.", "lab_check": {"result": "This kind missed most of the marks that were set before it was compared with measurements. Only its levels passed. The figures are HSE06's, mostly for Si, Ge and GaN, and no gate oxide or silicon nitride was checked.", "levels": "Passed in HSE06 and DD-r²SCAN, and missed in the other two. 55 of 57 were found, and missed by 0.13 eV on average (10% of the gap), and by up to 0.67. DD-r²SCAN's missed by 0.13, HISS's by 0.18 and r²SCAN's by 0.28. Differences within a host missed by 0.14 eV, which is 90% of their mean size, though those over 0.2 eV had the right sign in 93% of pairs. The only three in oxides (Ga₂O₃ and ZnO) were all about 0.4 eV too shallow (34 to 71% of their depth). HSE06's gaps of GaN and AlN are 8% too narrow, and the other hybrids' 5 to 16% too wide. Oxides' gaps may be further off.", "relaxation_energies": "Missed. 20 were too large by 0.17 eV on average (53% of the measured mean), as an offset and not a factor, and the other hybrids' were larger still. In GaN about 0.07 eV of that comes from how the measured ones are defined. Changes within a host were good to 28%, and those over 0.1 eV had the right sign in 96% of pairs. Ten phonon energies were 37% too low, largely as they leave out the ions beyond the cell.", "light": "Missed. All 16 energies were too low, by 0.45 eV on average (17%; DD-r²SCAN's missed by 12% and HISS's by 11%) and by up to 1.3 in ZnO, though changes over 0.2 eV within a host all had the right sign. Ten widths in GaN were within 11% on average, but their order was unreliable.", "cross_sections": "Missed badly. 30 of 44 got a value. The 16 that release under three times their relaxation energy were off by a median factor of 10, and by up to 10⁵. The other 14 were off by a median factor of about 6,000, and by up to 10¹⁰ or more, nearly all too low, as were all 7 at attractive centres.", "barriers": "Missed. The cross-sections' own had a value for only 11, which missed by 0.02 eV on average, or as much as their size. Of the 16 classical barriers on the curves, 8 were under 0.1 eV, and the rest were 0.12 to 2.3 eV. So a high barrier or a small cross-section here doesn't show that the real capture is slow."}, "known_error": "A random sample, of 69 levels of 25 defects, was repeated in HSE06 in a cell about twice as large, at one k-point. In gaps over 2 eV the levels moved by 0.3% of the gap on average, the relaxation energies by 1.5% of their mean and the barriers by 5% of theirs. In narrower gaps those were 1.3%, 7% and 27%, the last mostly in a few cases. Cross-sections typically moved under twofold, but at worst by over 10⁵ (in Ge). By the later, fuller set of those repeats, about one in nine distances between the minima, and one in seven Huang–Rhys factors, moved by 10% or more. Searching 26 crossings in all coordinates changed their barriers by about 20% of their mean, and lowered 5 by over 0.1 eV. In a small cell, VASP's HSE06 repeated 172 sums of the two relaxation energies to 0.3% of their mean in the wider gaps, and to 0.5% in the narrower. In one more it ended in another electronic state, and was 55% higher. A barrier that rests on an extended curve is rough. Searching 61 defects again, with three times the random moves, found a lower state at 7 of their 183 stable charges (4%).", "definitions": "Q is the mass-weighted distance along the straight line from the higher charge's minimum (x = 0) to the lower's (x = 1). A charge's relaxation energy is its energy at the other's structure above its own minimum. Its phonon energy is from the cell's curvature along Q about that minimum, and its Huang–Rhys factor counts the phonons in its relaxation. A barrier on the curves is the least classical energy at which the two states meet, with the carrier at its band's edge. Tunnelling or a crossing off the line can make a real activation energy far lower, and a repulsive centre's field adds to it. Marcus's is (released − λ)²/4λ, for the mean relaxation energy λ, where the two are within twofold. A capture is inverted if it releases more than the final charge's relaxation energy. Light's energies are vertical ones, between the level and that band's edge. They're given where they lie in the gap and both charges keep the carrier on the defect, and don't show that it glows. A width is at half height, for a Gaussian. It takes one vibration along the line for all those in the cell, and so is narrower than they would give wherever soft and stiff ones both take part. A cross-section is for direct capture by many phonons alone, into one final structure, and is the coefficient over √(3kT/m), with the density-of-states mass. It leaves out capture through excited or hydrogen-like states, other vibrations, Auger capture and light, so a real one can be far larger. The carrier is taken to be in its band, though many oxides trap holes by themselves. A host's atom between the sites, with an empty site beside it, has sometimes just swung aside by about 1 Å, with its bonds whole. A small v is a vacancy.", "notes_with_values_in_HSE06_unless_they_name_another_method": ["In this host HSE06 traps a hole with no defect, about 0.24 eV from its band's edge. So a defect binds one only by as much as its level is deeper than that.", "Some of these results are doubtful; see the notes after them."], "band_gap_eV": {"HSE06": 4.21, "DD-r²SCAN": 5.54, "HISS": 5.39, "r²SCAN": 3.02}, "level_above_valence_band_eV": {"HSE06": 4.21, "DD-r²SCAN": 5.13, "HISS": 5.05, "r²SCAN": 3.38}, "distance_between_the_minima_u½Å": {"HSE06": 2.03, "DD-r²SCAN": 2.01, "HISS": 2.04, "r²SCAN": 1.86}, "longest_move_of_an_atom_Å": {"HSE06": 0.23, "DD-r²SCAN": 0.21, "HISS": 0.21, "r²SCAN": 0.22}, "part_of_each_relaxation_energy_from_ions_beyond_the_cell_eV": 0.3, "states": [{"charge": 0, "net_spin_μB": 1, "structure_in_HSE06": "One C lies on a 3-fold site of O, with 1 Ge at 1.83 Å and 2 Ga at 1.89 to 1.93 Å. One Ge lies on a 4-fold site of Ga, with 3 O at 1.79 to 1.81 Å and 1 C at 1.83 Å. Those two atoms are 1.83 Å apart.", "relaxation_energy_eV": {"HSE06": 1.04, "DD-r²SCAN": 1.08, "HISS": 1.1, "r²SCAN": 0.93}, "phonon_energy_meV": {"HSE06": 40, "DD-r²SCAN": 41, "HISS": 41, "r²SCAN": 40}, "Huang_Rhys_factor": {"HSE06": 22.0, "DD-r²SCAN": 23.0, "HISS": 23.0, "r²SCAN": 20.0}}, {"charge": -1, "net_spin_μB": 0, "structure_in_HSE06": "One C lies on a 3-fold site of O, with 1 Ge at 1.78 Å and 2 Ga at 1.85 to 1.88 Å. One Ge lies on a 4-fold site of Ga, with 1 C at 1.78 Å and 3 O at 1.81 to 1.86 Å. Those two atoms are 1.78 Å apart.", "relaxation_energy_eV": {"HSE06": 0.91, "DD-r²SCAN": 1.0, "HISS": 1.05, "r²SCAN": 0.71}, "phonon_energy_meV": {"HSE06": 37, "DD-r²SCAN": 39, "HISS": 39, "r²SCAN": 35}, "Huang_Rhys_factor": {"HSE06": 20.0, "DD-r²SCAN": 22.0, "HISS": 23.0, "r²SCAN": 15.0}}], "electron_capture": {"reaction": "C_O–Ge_Ga(0) + e⁻ → C_O–Ge_Ga(-1)", "centre": "neutral", "energy_released_eV": {"HSE06": 0.0, "DD-r²SCAN": 0.41, "HISS": 0.34, "r²SCAN": -0.36}, "barrier_on_the_curves_eV": {"DD-r²SCAN": 0.09}, "Marcus's_barrier_eV": {"HSE06": 0.24, "DD-r²SCAN": 0.1, "HISS": 0.13, "r²SCAN": 0.43}, "absorbed_light_that_frees_the_carrier_eV": {"HSE06": 1.04, "DD-r²SCAN": 1.49, "HISS": 1.45, "r²SCAN": 0.57}, "direct_multiphonon_cross_section_at_300_K_cm²": {"HSE06": 1.2e-20, "DD-r²SCAN": 6.7e-18, "HISS": 2e-18, "r²SCAN": 2.1e-24}, "its_range_among_the_hybrids_in_decades": 2.7, "in_HSE06": {"coupling_eV_per_u½Å": 0.007, "coupling_taken_at": "C_O–Ge_Ga(-1)", "Sommerfeld_factor_at_300_K": 1.0, "coefficient_at_300_K_cm³_per_s": 2.7e-13, "cross_section_cm²": {"150 K": 7.7e-23, "450 K": 1.1e-19}, "its_activation_energy_near_300_K_eV": 0.17}}, "hole_capture": {"reaction": "C_O–Ge_Ga(-1) + h⁺ → C_O–Ge_Ga(0)", "centre": "attractive", "energy_released_eV": {"HSE06": 4.21, "DD-r²SCAN": 5.13, "HISS": 5.05, "r²SCAN": 3.38}, "barrier_on_the_curves_eV": {"HSE06": "over 2.5", "DD-r²SCAN": "over 2.5", "HISS": "over 2.5"}, "Marcus's_barrier_eV": {"HSE06": "over 2.5", "DD-r²SCAN": "over 2.5", "HISS": "over 2.5", "r²SCAN": 1.99}, "emitted_light_eV": {"HSE06": 3.17, "DD-r²SCAN": 4.05, "HISS": 3.94, "r²SCAN": 2.45}, "its_width_at_0_K_eV": {"HSE06": 0.54, "DD-r²SCAN": 0.55, "HISS": 0.56, "r²SCAN": 0.53}, "doubts_on_the_cross_section": "In HSE06 the capture releases over three times its relaxation energy, where one vibration gives far too little, and other routes usually take over. An attractive centre often captures much faster through its hydrogen-like states.", "direct_multiphonon_cross_section_at_300_K_cm²": {"HSE06": "under 1e-24", "DD-r²SCAN": "under 1e-24", "HISS": "under 1e-24", "r²SCAN": "under 1e-24"}, "in_HSE06": {"coupling_eV_per_u½Å": 0.0083, "coupling_taken_at": "C_O–Ge_Ga(0)", "Sommerfeld_factor_at_300_K": 28.0}}, "agreement_between_methods": {"the_level_lies": {"outside the gap": "HSE06 and r²SCAN", "in the gap's upper half": "DD-r²SCAN and HISS"}, "the_lower_barrier_on_the_curves_is": {"the electron's": "HSE06, DD-r²SCAN, HISS and r²SCAN"}, "the_electron's_capture_is": {"not inverted": "HSE06, DD-r²SCAN, HISS and r²SCAN"}, "the_hole's_capture_is": {"inverted": "HSE06, DD-r²SCAN, HISS and r²SCAN"}, "range_of_λ_among_the_hybrids_as_percent_of_its_mean": 10}, "atoms_in_HSE06": {"orbital_that_takes_the_carrier": "By Löwdin's projections at x = 0.5 and one k-point, which can make like atoms differ, it has 66% on C1 (mostly p), and 2% on the half of the atoms that is furthest from the defect.", "bonds_and_near_distances_that_change_most_Å_from_0_to_-1": ["Ga2–O5 2.202 → 2.308", "Ga2–O6 2.188 → 2.293", "C1–Ge1 1.834 → 1.776", "Ga2–C1 1.933 → 1.876", "Ga3–O7 2.073 → 2.123", "O3–Ge1 1.814 → 1.862"], "columns": "atom | place at x = 0, in Å from the defect's middle | move to x = 1, in Å | moments at x = 0 and 1, in μB | Bader charges likewise", "nearest_atoms": ["C1 | 0.50 0.75 0.16 | 0.01 -0.01 0.14 | 0.65 0.00 | -1.27 -1.63", "Ge1 | -0.50 -0.75 -0.16 | 0.07 0.05 0.03 | 0.08 0.00 | 2.23 2.13", "O1 | 0.41 -2.27 0.09 | 0.02 0.00 0.00 | 0.00 0.00 | -1.33 -1.34", "O2 | -1.02 -0.79 -1.87 | -0.01 -0.01 0.01 | 0.02 0.00 | -1.33 -1.34", "O3 | -1.85 -0.81 1.05 | -0.02 -0.01 0.00 | 0.01 0.00 | -1.34 -1.35", "Ga1 | -0.53 2.31 -0.16 | 0.07 -0.05 0.03 | 0.05 0.00 | 1.80 1.74", "Ga2 | 2.42 0.77 0.41 | -0.03 0.00 -0.06 | 0.04 0.00 | 1.89 1.82", "O4 | -0.11 0.78 2.83 | -0.06 0.01 0.22 | 0.05 0.00 | -1.33 -1.34", "O5 | 2.24 -0.84 1.90 | 0.02 -0.07 0.03 | 0.01 0.00 | -1.35 -1.35", "O6 | 2.24 2.37 1.90 | 0.01 0.06 0.03 | 0.01 0.00 | -1.35 -1.35", "Ga3 | -0.65 0.80 -3.08 | 0.00 -0.01 0.05 | 0.01 0.00 | 2.04 2.04", "O7 | -0.48 2.29 -4.50 | 0.00 0.01 0.00 | 0.00 0.00 | -1.35 -1.35"]}, "curves_in_HSE06": {"columns": "x | Q in u½Å | the cell's energy in eV above its own minimum, of C_O–Ge_Ga(0) | of C_O–Ge_Ga(-1). Brackets mark a point that the curve leaves out, as one charge's electrons are changing their state there or before it, and a dash one that wasn't obtained.", "points": ["-1.79 | -3.62 | 2.593 | (3.519)", "-1.32 | -2.67 | 1.404 | (2.566)", "-0.87 | -1.77 | 0.606 | (1.794)", "-0.43 | -0.87 | 0.145 | (1.142)", "0.00 | 0.00 | 0.000 | 0.610", "0.25 | 0.51 | 0.048 | 0.357", "0.50 | 1.01 | 0.189 | 0.163", "0.75 | 1.52 | 0.421 | 0.041", "1.00 | 2.03 | 0.741 | 0.000", "1.46 | 2.96 | 1.557 | 0.144", "1.94 | 3.93 | 2.697 | 0.604", "2.42 | 4.91 | 4.157 | 1.403", "2.93 | 5.94 | 5.963 | 2.603"]}, "host_crystal": {"primitive_cell_Å": ["0.0000 3.0398 0.0000", "-1.3888 0.0000 5.6410", "6.1283 -1.5199 0.0022"], "supercell_matrix": [[-2, -2, -1], [-4, 1, 0], [1, -1, -2]], "nearest_image_Å": 12.6, "means_over_directions_in_r²SCAN": {"optical_permittivity": 3.78, "static_permittivity": 11.0, "mean_longitudinal_optical_phonon_meV": 80}, "masses_of_one_band_and_valley_in_HSE06": {"electron": {"density_of_states": 0.27, "harmonic_mean": 0.27}, "hole": {"density_of_states": 3.7, "harmonic_mean": 3.6}}}, "notes_on_the_results": {"notes_with_values_in_HSE06_unless_they_name_another_method": ["This C_O–Ge_Ga(-1) lies 0.80 eV above the lowest that was found at that charge, which lies on site 1 of Ga's 2 kinds (4 O at a mean 1.84 Å in the crystal) and site 2 of O's 3 kinds (4 Ga at a mean 2.01 Å in the crystal). The level between the two charges' lowest states, which needs a change of site, is at 3.41 eV from the valence band's edge.", "At the other charge's structure C_O–Ge_Ga(-1) has a lower electronic state than the one whose values are given: by 0.10 eV in r²SCAN (net spin 0 μB).", "In HSE06 and r²SCAN the level lies outside the gap, so one of the two charges would give up its carrier to a band."]}, "run_times": ["HSE06 relaxation and search for lower electronic states in our DFT code, 4 runs (170 atoms): 21 to 33 s each on one H100.", "HSE06 in our DFT code: both charges' relaxations, the points of both curves, and the searches for lower electronic states (170 atoms): 224 s on one H100.", "HSE06 relaxation of the perfect supercell, and band edges in the primitive cell, in our DFT code (170 atoms): 19 s on one H200.", "HSE06 electron–phonon couplings with the band edges in our DFT code (170 atoms): 181 s on one H100.", "DD-r²SCAN in our DFT code: both charges' relaxations, the points of both curves, and the searches for lower electronic states (170 atoms): 273 s on one H100.", "DD-r²SCAN relaxation of the perfect supercell, and band edges in the primitive cell, in our DFT code (170 atoms): 17 s on one H200.", "HISS in our DFT code: both charges' relaxations, the points of both curves, and the searches for lower electronic states (170 atoms): 268 s on one H100.", "HISS relaxation of the perfect supercell, and band edges in the primitive cell, in our DFT code (170 atoms): 51 s on one H200.", "r²SCAN in our DFT code: both charges' relaxations, the points of both curves, and the searches for lower electronic states (170 atoms): 940 s on 32 vCPUs (Intel Xeon 6975P-C).", "r²SCAN relaxation of the perfect supercell, and band edges in the primitive cell, in our DFT code (170 atoms): 20 s on 32 vCPUs (AMD EPYC)."]}